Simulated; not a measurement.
{"material": "amorphous Ge₀.₇Si₀.₃O₂ on GaN", "family": "amorphous insulators on GaN and silicon carbide", "design": {"channel": "GaN", "host": "Ge", "guest": "Si", "share": 0.3, "nitrogen": 0}, "what": "one periodic stack of amorphous Ge₀.₇Si₀.₃O₂ and GaN(0001), with two interfaces", "formula": "Ga120Ge28H18N120O89Si12", "method": "Quenched from the melt with the learned potential PET-MAD, and partly relaxed in r²SCAN with the channel's inner planes held. The barriers use this stack's line-up, HSE06 edges for the channel, and dielectric-dependent PBE0 edges for the vibrating glass. The channel is two mirrored halves, whose backs are capped with hydrogen and face each other across a gap.", "check_against_measurements": {"summary": "Barriers for holes were compared with 18 photoemission values from three groups, mostly of simple oxides on GaN. A change of insulator within one group's values was 0.63 eV off, against 1.03 eV for predicting no change, but among the metal oxides alone it was hardly better than predicting no change. Barriers for electrons failed the same check (1.6 eV off, no better than no change), and oxynitrides, the interface's own dipole and the other properties are unchecked.", "properties": {"barrier for holes": {"bar": "missed, with an error in a change of 0.63 eV, where 0.5 was allowed and predicting no change gives 1.03", "least_change_taken_as_resolved": "0.65 eV"}}, "failed": {"barrier for electrons": "an error in a change of 1.63 eV, against a bar of 0.50 and 1.60 for predicting no change"}}, "caveats": ["The hybrid's gaps of these glasses can miss those of real films by about 2 eV either way. Silica's is 9.9 eV against a measured 8.9 (Afanas'ev and Stesmans, 2000), and MgO's barriers on GaN are 2.3 eV for holes and 0.1 for electrons, against a measured 1.2 and 2.8 (Supardan and colleagues, 2019)."], "caution": "Some of these results are doubtful; see the notes after them.", "quench_ps": 13.8, "barriers_ev": {"electrons": 1.799, "holes": 2.495}, "r2scan_gap_at_one_k_point_ev": 2.393, "largest_force_left_ev_angstrom": 0.127, "structure_from_learned_potential": {"lattice_angstrom": [[9.567, 5.524, 0.0], [-9.567, 5.524, 0.0], [0.0, 0.0, 48.414]], "sites_fractional": [["Ga", 0.9951, 0.4967, 0.5831], ["Ga", 0.167, 0.8382, 0.5798], ["Ga", 0.9991, 0.0005, 0.5765], ["Ga", 0.1647, 0.3325, 0.5784], ["Ga", 0.3286, 0.6674, 0.5813], ["Ga", 0.3297, 0.1668, 0.5768], ["Ga", 0.5006, 0.502, 0.5785], ["Ga", 0.6651, 0.8322, 0.5792], ["Ga", 0.5006, 0.999, 0.5775], ["Ga", 0.6749, 0.3373, 0.5827], ["Ga", 0.836, 0.6716, 0.5783], ["Ga", 0.8345, 0.1642, 0.5804], ["N", 0.1652, 0.6708, 0.567], ["N", 0.3366, 0.0029, 0.5657], ["N", 0.1627, 0.1681, 0.5644], ["N", 0.3301, 0.501, 0.5671], ["N", 0.4987, 0.8323, 0.5662], ["N", 0.5041, 0.3347, 0.5662], ["N", 0.666, 0.667, 0.5657], ["N", 0.8304, 0.9986, 0.5652], ["N", 0.6687, 0.1681, 0.5679], ["N", 0.8351, 0.5048, 0.5665], ["N", 0.0032, 0.8375, 0.5649], ["N", 0.9979, 0.3335, 0.5669], ["Ga", 0.1662, 0.6669, 0.5269], ["Ga", 0.3333, 0.9997, 0.5255], ["Ga", 0.1659, 0.1671, 0.5248], ["Ga", 0.3328, 0.5006, 0.5263], ["Ga", 0.4997, 0.8325, 0.526], ["Ga", 0.5019, 0.334, 0.5262], ["Ga", 0.6669, 0.6668, 0.5258], ["Ga", 0.8324, 1.0, 0.5256], ["Ga", 0.6676, 0.1679, 0.5266], ["Ga", 0.8339, 0.5003, 0.5265], ["Ga", 0.0008, 0.8336, 0.5253], ["Ga", 0.9994, 0.334, 0.5265], ["N", 0.0, 0.5, 0.5127], ["N", 0.1667, 0.8333, 0.5127], ["N", 0.0, 0.0, 0.5127], ["N", 0.1667, 0.3333, 0.5127], ["N", 0.3333, 0.6667, 0.5127], ["N", 0.3333, 0.1667, 0.5127], ["N", 0.5, 0.5, 0.5127], ["N", 0.6667, 0.8333, 0.5127], ["N", 0.5, 0.0, 0.5127], ["N", 0.6667, 0.3333, 0.5127], ["N", 0.8333, 0.6667, 0.5127], ["N", 0.8333, 0.1667, 0.5127], ["Ga", 0.0, 0.5, 0.4722], ["Ga", 0.1667, 0.8333, 0.4722], ["Ga", 0.0, 0.0, 0.4722], ["Ga", 0.1667, 0.3333, 0.4722], ["Ga", 0.3333, 0.6667, 0.4722], ["Ga", 0.3333, 0.1667, 0.4722], ["Ga", 0.5, 0.5, 0.4722], ["Ga", 0.6667, 0.8333, 0.4722], ["Ga", 0.5, 0.0, 0.4722], ["Ga", 0.6667, 0.3333, 0.4722], ["Ga", 0.8333, 0.6667, 0.4722], ["Ga", 0.8333, 0.1667, 0.4722], ["N", 0.1667, 0.6667, 0.459], ["N", 0.3333, 1.0, 0.459], ["N", 0.1667, 0.1667, 0.459], ["N", 0.3333, 0.5, 0.459], ["N", 0.5, 0.8333, 0.459], ["N", 0.5, 0.3333, 0.459], ["N", 0.6667, 0.6667, 0.459], ["N", 0.8333, 1.0, 0.459], ["N", 0.6667, 0.1667, 0.459], ["N", 0.8333, 0.5, 0.459], ["N", 0.0, 0.8333, 0.459], ["N", 1.0, 0.3333, 0.459], ["Ga", 0.1667, 0.6667, 0.4186], ["Ga", 0.3333, 1.0, 0.4186], ["Ga", 0.1667, 0.1667, 0.4186], ["Ga", 0.3333, 0.5, 0.4186], ["Ga", 0.5, 0.8333, 0.4186], ["Ga", 0.5, 0.3333, 0.4186], ["Ga", 0.6667, 0.6667, 0.4186], ["Ga", 0.8333, 1.0, 0.4186], ["Ga", 0.6667, 0.1667, 0.4186], ["Ga", 0.8333, 0.5, 0.4186], ["Ga", 0.0, 0.8333, 0.4186], ["Ga", 1.0, 0.3333, 0.4186], ["N", 0.0, 0.5, 0.4054], ["N", 0.1667, 0.8333, 0.4054], ["N", 0.0, 0.0, 0.4054], ["N", 0.1667, 0.3333, 0.4054], ["N", 0.3333, 0.6667, 0.4054], ["N", 0.3333, 0.1667, 0.4054], ["N", 0.5, 0.5, 0.4054], ["N", 0.6667, 0.8333, 0.4054], ["N", 0.5, 0.0, 0.4054], ["N", 0.6667, 0.3333, 0.4054], ["N", 0.8333, 0.6667, 0.4054], ["N", 0.8333, 0.1667, 0.4054], ["Ga", 0.0, 0.5, 0.365], ["Ga", 0.1667, 0.8333, 0.365], ["Ga", 0.0, 0.0, 0.365], ["Ga", 0.1667, 0.3333, 0.365], ["Ga", 0.3333, 0.6667, 0.365], ["Ga", 0.3333, 0.1667, 0.365], ["Ga", 0.5, 0.5, 0.365], ["Ga", 0.6667, 0.8333, 0.365], ["Ga", 0.5, 0.0, 0.365], ["Ga", 0.6667, 0.3333, 0.365], ["Ga", 0.8333, 0.6667, 0.365], ["Ga", 0.8333, 0.1667, 0.365], ["N", 0.1667, 0.6667, 0.3517], ["N", 0.3333, 1.0, 0.3517], ["N", 0.1667, 0.1667, 0.3517], ["N", 0.3333, 0.5, 0.3517], ["N", 0.5, 0.8333, 0.3517], ["N", 0.5, 0.3333, 0.3517], ["N", 0.6667, 0.6667, 0.3517], ["N", 0.8333, 1.0, 0.3517], ["N", 0.6667, 0.1667, 0.3517], ["N", 0.8333, 0.5, 0.3517], ["N", 0.0, 0.8333, 0.3517], ["N", 1.0, 0.3333, 0.3517], ["H", 0.3333, 1.0, 0.3307], ["H", 0.1667, 0.1667, 0.3307], ["H", 0.3333, 0.5, 0.3307], ["H", 0.5, 0.8333, 0.3307], ["H", 0.6667, 0.6667, 0.3307], ["H", 0.6667, 0.1667, 0.3307], ["H", 0.8333, 0.5, 0.3307], ["H", 0.0, 0.8333, 0.3307], ["H", 1.0, 0.3333, 0.3307], ["Ga", 0.003, 0.5039, 0.001], ["Ga", 0.1737, 0.8319, 0.0028], ["Ga", 0.0103, 0.9947, 0.9987], ["Ga", 0.1698, 0.3339, 0.0069], ["Ga", 0.3433, 0.6729, 0.0017], ["Ga", 0.3336, 0.1518, 0.9978], ["Ga", 0.5064, 0.4979, 0.0051], ["Ga", 0.6785, 0.8421, 0.9968], ["Ga", 0.5028, 0.0099, 0.0018], ["Ga", 0.6737, 0.3333, 0.9976], ["Ga", 0.8428, 0.6745, 0.9936], ["Ga", 0.8391, 0.1653, 0.9995], ["N", 0.1727, 0.665, 0.0148], ["N", 0.3329, 0.995, 0.0164], ["N", 0.1711, 0.1692, 0.0139], ["N", 0.3402, 0.5011, 0.0136], ["N", 0.5084, 0.8418, 0.0129], ["N", 0.5008, 0.3278, 0.0116], ["N", 0.6717, 0.6689, 0.0106], ["N", 0.8415, 0.0026, 0.0133], ["N", 0.6764, 0.1714, 0.0132], ["N", 0.8339, 0.5024, 0.012], ["N", 0.0054, 0.8266, 0.0137], ["N", 0.0037, 0.3362, 0.0133], ["Ga", 0.167, 0.6668, 0.0543], ["Ga", 0.333, 0.9992, 0.0551], ["Ga", 0.1666, 0.1642, 0.054], ["Ga", 0.3346, 0.5014, 0.0551], ["Ga", 0.5023, 0.8357, 0.0532], ["Ga", 0.5, 0.3302, 0.0532], ["Ga", 0.6706, 0.6699, 0.0527], ["Ga", 0.8343, 0.0003, 0.0529], ["Ga", 0.6684, 0.1679, 0.0533], ["Ga", 0.8327, 0.5012, 0.0523], ["Ga", 0.9997, 0.8316, 0.0533], ["Ga", 0.9982, 0.3333, 0.0542], ["N", 0.0, 0.5, 0.0669], ["N", 0.1667, 0.8333, 0.0669], ["N", 0.0, 0.0, 0.0669], ["N", 0.1667, 0.3333, 0.0669], ["N", 0.3333, 0.6667, 0.0669], ["N", 0.3333, 0.1667, 0.0669], ["N", 0.5, 0.5, 0.0669], ["N", 0.6667, 0.8333, 0.0669], ["N", 0.5, 0.0, 0.0669], ["N", 0.6667, 0.3333, 0.0669], ["N", 0.8333, 0.6667, 0.0669], ["N", 0.8333, 0.1667, 0.0669], ["Ga", 0.0, 0.5, 0.1073], ["Ga", 0.1667, 0.8333, 0.1073], ["Ga", 0.0, 0.0, 0.1073], ["Ga", 0.1667, 0.3333, 0.1073], ["Ga", 0.3333, 0.6667, 0.1073], ["Ga", 0.3333, 0.1667, 0.1073], ["Ga", 0.5, 0.5, 0.1073], ["Ga", 0.6667, 0.8333, 0.1073], ["Ga", 0.5, 0.0, 0.1073], ["Ga", 0.6667, 0.3333, 0.1073], ["Ga", 0.8333, 0.6667, 0.1073], ["Ga", 0.8333, 0.1667, 0.1073], ["N", 0.1667, 0.6667, 0.1205], ["N", 0.3333, 1.0, 0.1205], ["N", 0.1667, 0.1667, 0.1205], ["N", 0.3333, 0.5, 0.1205], ["N", 0.5, 0.8333, 0.1205], ["N", 0.5, 0.3333, 0.1205], ["N", 0.6667, 0.6667, 0.1205], ["N", 0.8333, 1.0, 0.1205], ["N", 0.6667, 0.1667, 0.1205], ["N", 0.8333, 0.5, 0.1205], ["N", 0.0, 0.8333, 0.1205], ["N", 1.0, 0.3333, 0.1205], ["Ga", 0.1667, 0.6667, 0.1609], ["Ga", 0.3333, 1.0, 0.1609], ["Ga", 0.1667, 0.1667, 0.1609], ["Ga", 0.3333, 0.5, 0.1609], ["Ga", 0.5, 0.8333, 0.1609], ["Ga", 0.5, 0.3333, 0.1609], ["Ga", 0.6667, 0.6667, 0.1609], ["Ga", 0.8333, 1.0, 0.1609], ["Ga", 0.6667, 0.1667, 0.1609], ["Ga", 0.8333, 0.5, 0.1609], ["Ga", 0.0, 0.8333, 0.1609], ["Ga", 1.0, 0.3333, 0.1609], ["N", 0.0, 0.5, 0.1742], ["N", 0.1667, 0.8333, 0.1742], ["N", 0.0, 0.0, 0.1742], ["N", 0.1667, 0.3333, 0.1742], ["N", 0.3333, 0.6667, 0.1742], ["N", 0.3333, 0.1667, 0.1742], ["N", 0.5, 0.5, 0.1742], ["N", 0.6667, 0.8333, 0.1742], ["N", 0.5, 0.0, 0.1742], ["N", 0.6667, 0.3333, 0.1742], ["N", 0.8333, 0.6667, 0.1742], ["N", 0.8333, 0.1667, 0.1742], ["Ga", 0.0, 0.5, 0.2146], ["Ga", 0.1667, 0.8333, 0.2146], ["Ga", 0.0, 0.0, 0.2146], ["Ga", 0.1667, 0.3333, 0.2146], ["Ga", 0.3333, 0.6667, 0.2146], ["Ga", 0.3333, 0.1667, 0.2146], ["Ga", 0.5, 0.5, 0.2146], ["Ga", 0.6667, 0.8333, 0.2146], ["Ga", 0.5, 0.0, 0.2146], ["Ga", 0.6667, 0.3333, 0.2146], ["Ga", 0.8333, 0.6667, 0.2146], ["Ga", 0.8333, 0.1667, 0.2146], ["N", 0.1667, 0.6667, 0.2278], ["N", 0.3333, 1.0, 0.2278], ["N", 0.1667, 0.1667, 0.2278], ["N", 0.3333, 0.5, 0.2278], ["N", 0.5, 0.8333, 0.2278], ["N", 0.5, 0.3333, 0.2278], ["N", 0.6667, 0.6667, 0.2278], ["N", 0.8333, 1.0, 0.2278], ["N", 0.6667, 0.1667, 0.2278], ["N", 0.8333, 0.5, 0.2278], ["N", 0.0, 0.8333, 0.2278], ["N", 1.0, 0.3333, 0.2278], ["H", 0.3333, 1.0, 0.2489], ["H", 0.1667, 0.1667, 0.2489], ["H", 0.3333, 0.5, 0.2489], ["H", 0.5, 0.8333, 0.2489], ["H", 0.6667, 0.6667, 0.2489], ["H", 0.6667, 0.1667, 0.2489], ["H", 0.8333, 0.5, 0.2489], ["H", 0.0, 0.8333, 0.2489], ["H", 1.0, 0.3333, 0.2489], ["O", 0.228, 0.5371, 0.6676], ["O", 0.713, 0.8895, 0.7796], ["O", 0.6281, 0.4822, 0.7041], ["O", 0.7664, 0.8231, 0.9175], ["Ge", 0.4659, 0.5607, 0.8241], ["O", 0.8265, 0.3808, 0.6119], ["O", 0.8295, 0.1309, 0.9071], ["O", 0.6009, 0.2368, 0.7937], ["O", 0.6963, 0.5766, 0.6573], ["O", 0.3494, 0.0684, 0.9231], ["O", 0.562, 0.8784, 0.9113], ["Si", 0.7244, 0.2, 0.7856], ["Ge", 0.1853, 0.6573, 0.9511], ["O", 0.0165, 0.9471, 0.7644], ["Ge", 0.9372, 0.2866, 0.7415], ["O", 0.0348, 0.1233, 0.6619], ["Ge", 0.2761, 0.41, 0.8742], ["Si", 0.3488, 0.5897, 0.6903], ["O", 0.6446, 0.0855, 0.7607], ["Ge", 0.5092, 0.1983, 0.9411], ["O", 0.1202, 0.9285, 0.6667], ["Ge", 0.8296, 0.8288, 0.6295], ["O", 0.6444, 0.6459, 0.8157], ["O", 0.4223, 0.5534, 0.859], ["Ge", 0.5006, 0.4599, 0.9221], ["O", 0.9751, 0.3222, 0.6556], ["O", 0.3638, 0.1491, 0.8265], ["O", 0.8043, 0.2599, 0.7171], ["O", 0.7563, 0.1369, 0.8132], ["O", 0.1146, 0.8529, 0.807], ["O", 0.8579, 0.8578, 0.6649], ["O", 0.4159, 0.3332, 0.6643], ["O", 0.9825, 0.0056, 0.6158], ["O", 0.0332, 0.7196, 0.7557], ["O", 0.1849, 0.0484, 0.9716], ["O", 0.4677, 0.1112, 0.9734], ["O", 0.5158, 0.0157, 0.7086], ["Ge", 0.0561, 0.463, 0.9072], ["Si", 0.3533, 0.6457, 0.7769], ["O", 0.181, 0.6376, 0.9156], ["O", 0.0028, 0.0855, 0.9355], ["Si", 0.5279, 0.8798, 0.7008], ["O", 0.3927, 0.3906, 0.8115], ["O", 0.1036, 0.3824, 0.7286], ["Ge", 0.0492, 0.967, 0.8003], ["O", 0.6831, 0.2051, 0.661], ["O", 0.6489, 0.8826, 0.7208], ["O", 0.5127, 0.9855, 0.6185], ["Ge", 0.2055, 0.9651, 0.9426], ["Si", 0.9285, 0.1807, 0.9345], ["O", 0.394, 0.6884, 0.6177], ["O", 0.6599, 0.4751, 0.9112], ["O", 0.4564, 0.3297, 0.9482], ["O", 0.9118, 0.6914, 0.7069], ["O", 0.5172, 0.6213, 0.9306], ["Ge", 0.9186, 0.9018, 0.9364], ["Ge", 0.6222, 0.015, 0.8349], ["Ge", 0.8017, 0.5704, 0.6836], ["Ge", 0.534, 0.5022, 0.6748], ["Ge", 0.87, 0.6806, 0.7428], ["Ge", 0.4353, 0.8215, 0.6403], ["O", 0.266, 0.4807, 0.7704], ["O", 0.6845, 0.8302, 0.6171], ["O", 0.4643, 0.4292, 0.7495], ["Ge", 0.425, 0.3158, 0.6284], ["O", 0.5583, 0.2679, 0.6188], ["O", 0.2851, 0.1792, 0.6131], ["O", 0.6513, 0.8755, 0.8387], ["Ge", 0.5378, 0.1277, 0.6402], ["O", 0.4645, 0.9654, 0.8178], ["O", 0.8316, 0.6275, 0.9559], ["O", 0.2836, 0.8093, 0.6552], ["O", 0.261, 0.7208, 0.7738], ["Ge", 0.6312, 0.1555, 0.729], ["Ge", 0.0433, 0.078, 0.7406], ["Ge", 0.1841, 0.8234, 0.7764], ["O", 0.493, 0.6324, 0.6728], ["O", 0.2265, 0.2615, 0.8538], ["Ge", 0.6501, 0.0562, 0.9015], ["O", 0.8563, 0.1436, 0.618], ["Si", 0.6158, 0.7915, 0.9306], ["O", 0.3455, 0.4673, 0.7086], ["O", 0.0221, 0.5323, 0.9637], ["O", 0.3772, 0.0726, 0.6547], ["O", 0.8672, 0.7091, 0.6153], ["Si", 0.0113, 0.9781, 0.6763], ["O", 0.6301, 0.8503, 0.9614], ["O", 0.6199, 0.079, 0.8672], ["O", 0.0505, 0.8715, 0.924], ["O", 0.5502, 0.2548, 0.7327], ["O", 0.4873, 0.7068, 0.7562], ["O", 0.3229, 0.647, 0.9647], ["O", 0.3254, 0.0005, 0.7724], ["O", 0.3436, 0.3767, 0.9038], ["Si", 0.5893, 0.4145, 0.7376], ["O", 0.6939, 0.3404, 0.9586], ["Si", 0.6524, 0.8088, 0.7503], ["O", 0.2153, 0.2112, 0.7425], ["Ge", 0.4346, 0.0894, 0.8013], ["O", 0.2104, 0.8254, 0.9626], ["O", 0.6163, 0.176, 0.9179], ["Ge", 0.8347, 0.347, 0.6469], ["O", 0.1138, 0.5469, 0.6144], ["O", 0.1864, 0.8922, 0.6156], ["O", 0.4025, 0.661, 0.8088], ["O", 0.9025, 0.9034, 0.8209], ["O", 0.1502, 0.147, 0.8048], ["Ge", 0.2779, 0.3917, 0.7416], ["Ge", 0.7274, 0.8288, 0.8123], ["O", 0.8711, 0.3223, 0.7725], ["Si", 0.2343, 0.9218, 0.647], ["O", 0.4891, 0.4829, 0.6163], ["Ge", 0.1299, 0.4489, 0.6396], ["O", 0.3795, 0.7329, 0.7051], ["O", 0.8939, 0.4588, 0.9096], ["O", 0.7471, 0.504, 0.7506], ["O", 0.1298, 0.4343, 0.8772], ["O", 0.056, 0.3404, 0.9301], ["O", 0.5588, 0.8937, 0.6671], ["O", 0.8851, 0.8684, 0.9719], ["O", 0.8839, 0.4878, 0.67], ["O", 0.1361, 0.3053, 0.6199], ["Ge", 0.7907, 0.4841, 0.9348], ["O", 0.012, 0.9916, 0.709], ["Si", 0.2847, 0.2393, 0.8246], ["Si", 0.994, 0.1509, 0.6313], ["O", 0.9149, 0.1188, 0.748], ["O", 0.8444, 0.1684, 0.9622], ["O", 0.7511, 0.7424, 0.7434]]}, "structure_after_r2scan": {"lattice_angstrom": [[9.567, 5.524, 0.0], [-9.567, 5.524, 0.0], [0.0, 0.0, 48.414]], "sites_fractional": [["Ga", 0.9953, 0.4946, 0.5829], ["Ga", 0.1664, 0.8381, 0.58], ["Ga", 0.9982, 0.9986, 0.5762], ["Ga", 0.1643, 0.3313, 0.5779], ["Ga", 0.326, 0.6656, 0.5807], ["Ga", 0.3297, 0.1653, 0.5766], ["Ga", 0.5001, 0.5016, 0.5783], ["Ga", 0.6633, 0.8305, 0.5796], ["Ga", 0.5003, 0.9969, 0.5777], ["Ga", 0.6751, 0.3365, 0.5826], ["Ga", 0.8351, 0.6689, 0.5781], ["Ga", 0.8355, 0.1636, 0.5809], ["N", 0.1635, 0.6709, 0.5668], ["N", 0.3365, 0.0015, 0.5658], ["N", 0.1626, 0.1666, 0.5644], ["N", 0.3296, 0.4998, 0.5668], ["N", 0.4992, 0.8322, 0.5657], ["N", 0.5041, 0.3338, 0.5664], ["N", 0.6658, 0.6663, 0.5657], ["N", 0.8298, 0.9978, 0.5655], ["N", 0.669, 0.1672, 0.5684], ["N", 0.8344, 0.5024, 0.5665], ["N", 0.0021, 0.8358, 0.565], ["N", 0.9977, 0.3316, 0.5667], ["Ga", 0.1659, 0.6671, 0.5267], ["Ga", 0.3334, 0.9993, 0.5256], ["Ga", 0.1659, 0.167, 0.5247], ["Ga", 0.3328, 0.5005, 0.5261], ["Ga", 0.5, 0.8327, 0.5258], ["Ga", 0.502, 0.3341, 0.5262], ["Ga", 0.6668, 0.667, 0.5257], ["Ga", 0.8321, 0.9999, 0.5257], ["Ga", 0.6676, 0.1677, 0.5267], ["Ga", 0.8338, 0.5001, 0.5264], ["Ga", 0.0007, 0.8333, 0.5253], ["Ga", 0.9992, 0.3336, 0.5264], ["N", 0.0, 0.5, 0.5127], ["N", 0.1667, 0.8333, 0.5127], ["N", 0.0, 0.0, 0.5127], ["N", 0.1667, 0.3333, 0.5127], ["N", 0.3333, 0.6667, 0.5127], ["N", 0.3333, 0.1667, 0.5127], ["N", 0.5, 0.5, 0.5127], ["N", 0.6667, 0.8333, 0.5127], ["N", 0.5, 0.0, 0.5127], ["N", 0.6667, 0.3333, 0.5127], ["N", 0.8333, 0.6667, 0.5127], ["N", 0.8333, 0.1667, 0.5127], ["Ga", 0.0, 0.5, 0.4722], ["Ga", 0.1667, 0.8333, 0.4722], ["Ga", 0.0, 0.0, 0.4722], ["Ga", 0.1667, 0.3333, 0.4722], ["Ga", 0.3333, 0.6667, 0.4722], ["Ga", 0.3333, 0.1667, 0.4722], ["Ga", 0.5, 0.5, 0.4722], ["Ga", 0.6667, 0.8333, 0.4722], ["Ga", 0.5, 0.0, 0.4722], ["Ga", 0.6667, 0.3333, 0.4722], ["Ga", 0.8333, 0.6667, 0.4722], ["Ga", 0.8333, 0.1667, 0.4722], ["N", 0.1667, 0.6667, 0.459], ["N", 0.3333, 1.0, 0.459], ["N", 0.1667, 0.1667, 0.459], ["N", 0.3333, 0.5, 0.459], ["N", 0.5, 0.8333, 0.459], ["N", 0.5, 0.3333, 0.459], ["N", 0.6667, 0.6667, 0.459], ["N", 0.8333, 1.0, 0.459], ["N", 0.6667, 0.1667, 0.459], ["N", 0.8333, 0.5, 0.459], ["N", 0.0, 0.8333, 0.459], ["N", 1.0, 0.3333, 0.459], ["Ga", 0.1667, 0.6667, 0.4186], ["Ga", 0.3333, 1.0, 0.4186], ["Ga", 0.1667, 0.1667, 0.4186], ["Ga", 0.3333, 0.5, 0.4186], ["Ga", 0.5, 0.8333, 0.4186], ["Ga", 0.5, 0.3333, 0.4186], ["Ga", 0.6667, 0.6667, 0.4186], ["Ga", 0.8333, 1.0, 0.4186], ["Ga", 0.6667, 0.1667, 0.4186], ["Ga", 0.8333, 0.5, 0.4186], ["Ga", 0.0, 0.8333, 0.4186], ["Ga", 1.0, 0.3333, 0.4186], ["N", 0.0, 0.5, 0.4054], ["N", 0.1667, 0.8333, 0.4054], ["N", 0.0, 0.0, 0.4054], ["N", 0.1667, 0.3333, 0.4054], ["N", 0.3333, 0.6667, 0.4054], ["N", 0.3333, 0.1667, 0.4054], ["N", 0.5, 0.5, 0.4054], ["N", 0.6667, 0.8333, 0.4054], ["N", 0.5, 0.0, 0.4054], ["N", 0.6667, 0.3333, 0.4054], ["N", 0.8333, 0.6667, 0.4054], ["N", 0.8333, 0.1667, 0.4054], ["Ga", 0.0, 0.5, 0.365], ["Ga", 0.1667, 0.8333, 0.365], ["Ga", 0.0, 0.0, 0.365], ["Ga", 0.1667, 0.3333, 0.365], ["Ga", 0.3333, 0.6667, 0.365], ["Ga", 0.3333, 0.1667, 0.365], ["Ga", 0.5, 0.5, 0.365], ["Ga", 0.6667, 0.8333, 0.365], ["Ga", 0.5, 0.0, 0.365], ["Ga", 0.6667, 0.3333, 0.365], ["Ga", 0.8333, 0.6667, 0.365], ["Ga", 0.8333, 0.1667, 0.365], ["N", 0.1667, 0.6667, 0.3517], ["N", 0.3333, 1.0, 0.3517], ["N", 0.1667, 0.1667, 0.3517], ["N", 0.3333, 0.5, 0.3517], ["N", 0.5, 0.8333, 0.3517], ["N", 0.5, 0.3333, 0.3517], ["N", 0.6667, 0.6667, 0.3517], ["N", 0.8333, 1.0, 0.3517], ["N", 0.6667, 0.1667, 0.3517], ["N", 0.8333, 0.5, 0.3517], ["N", 0.0, 0.8333, 0.3517], ["N", 1.0, 0.3333, 0.3517], ["H", 0.3333, 1.0, 0.3307], ["H", 0.1667, 0.1667, 0.3307], ["H", 0.3333, 0.5, 0.3307], ["H", 0.5, 0.8333, 0.3307], ["H", 0.6667, 0.6667, 0.3307], ["H", 0.6667, 0.1667, 0.3307], ["H", 0.8333, 0.5, 0.3307], ["H", 0.0, 0.8333, 0.3307], ["H", 1.0, 0.3333, 0.3307], ["Ga", 0.9988, 0.5024, 0.0011], ["Ga", 0.1695, 0.8306, 0.0027], ["Ga", 0.0065, 0.9927, 0.9984], ["Ga", 0.1666, 0.3328, 0.0067], ["Ga", 0.3399, 0.6728, 0.0014], ["Ga", 0.3283, 0.1496, 0.9978], ["Ga", 0.5027, 0.4967, 0.0048], ["Ga", 0.6751, 0.8406, 0.9975], ["Ga", 0.4989, 0.0089, 0.0017], ["Ga", 0.6698, 0.3332, 0.9978], ["Ga", 0.8376, 0.6739, 0.9936], ["Ga", 0.8336, 0.1638, 0.9994], ["N", 0.1693, 0.6641, 0.0147], ["N", 0.3285, 0.9932, 0.0165], ["N", 0.1682, 0.1685, 0.014], ["N", 0.337, 0.5011, 0.0133], ["N", 0.5048, 0.8411, 0.013], ["N", 0.4973, 0.3266, 0.0117], ["N", 0.6681, 0.6674, 0.0111], ["N", 0.8392, 0.0026, 0.0132], ["N", 0.6717, 0.1708, 0.0133], ["N", 0.8306, 0.5021, 0.012], ["N", 0.002, 0.8255, 0.0137], ["N", 0.9999, 0.3344, 0.013], ["Ga", 0.1667, 0.667, 0.0542], ["Ga", 0.3324, 0.9989, 0.0551], ["Ga", 0.1663, 0.1643, 0.054], ["Ga", 0.3343, 0.5014, 0.0548], ["Ga", 0.5016, 0.8357, 0.0532], ["Ga", 0.4997, 0.3302, 0.0531], ["Ga", 0.67, 0.6693, 0.0527], ["Ga", 0.8342, 0.0004, 0.0529], ["Ga", 0.6677, 0.1677, 0.0534], ["Ga", 0.8321, 0.5012, 0.0523], ["Ga", 0.9995, 0.8315, 0.0533], ["Ga", 0.9977, 0.3331, 0.054], ["N", 0.0, 0.5, 0.0669], ["N", 0.1667, 0.8333, 0.0669], ["N", 0.0, 0.0, 0.0669], ["N", 0.1667, 0.3333, 0.0669], ["N", 0.3333, 0.6667, 0.0669], ["N", 0.3333, 0.1667, 0.0669], ["N", 0.5, 0.5, 0.0669], ["N", 0.6667, 0.8333, 0.0669], ["N", 0.5, 0.0, 0.0669], ["N", 0.6667, 0.3333, 0.0669], ["N", 0.8333, 0.6667, 0.0669], ["N", 0.8333, 0.1667, 0.0669], ["Ga", 0.0, 0.5, 0.1073], ["Ga", 0.1667, 0.8333, 0.1073], ["Ga", 0.0, 0.0, 0.1073], ["Ga", 0.1667, 0.3333, 0.1073], ["Ga", 0.3333, 0.6667, 0.1073], ["Ga", 0.3333, 0.1667, 0.1073], ["Ga", 0.5, 0.5, 0.1073], ["Ga", 0.6667, 0.8333, 0.1073], ["Ga", 0.5, 0.0, 0.1073], ["Ga", 0.6667, 0.3333, 0.1073], ["Ga", 0.8333, 0.6667, 0.1073], ["Ga", 0.8333, 0.1667, 0.1073], ["N", 0.1667, 0.6667, 0.1205], ["N", 0.3333, 1.0, 0.1205], ["N", 0.1667, 0.1667, 0.1205], ["N", 0.3333, 0.5, 0.1205], ["N", 0.5, 0.8333, 0.1205], ["N", 0.5, 0.3333, 0.1205], ["N", 0.6667, 0.6667, 0.1205], ["N", 0.8333, 1.0, 0.1205], ["N", 0.6667, 0.1667, 0.1205], ["N", 0.8333, 0.5, 0.1205], ["N", 0.0, 0.8333, 0.1205], ["N", 1.0, 0.3333, 0.1205], ["Ga", 0.1667, 0.6667, 0.1609], ["Ga", 0.3333, 1.0, 0.1609], ["Ga", 0.1667, 0.1667, 0.1609], ["Ga", 0.3333, 0.5, 0.1609], ["Ga", 0.5, 0.8333, 0.1609], ["Ga", 0.5, 0.3333, 0.1609], ["Ga", 0.6667, 0.6667, 0.1609], ["Ga", 0.8333, 1.0, 0.1609], ["Ga", 0.6667, 0.1667, 0.1609], ["Ga", 0.8333, 0.5, 0.1609], ["Ga", 0.0, 0.8333, 0.1609], ["Ga", 1.0, 0.3333, 0.1609], ["N", 0.0, 0.5, 0.1742], ["N", 0.1667, 0.8333, 0.1742], ["N", 0.0, 0.0, 0.1742], ["N", 0.1667, 0.3333, 0.1742], ["N", 0.3333, 0.6667, 0.1742], ["N", 0.3333, 0.1667, 0.1742], ["N", 0.5, 0.5, 0.1742], ["N", 0.6667, 0.8333, 0.1742], ["N", 0.5, 0.0, 0.1742], ["N", 0.6667, 0.3333, 0.1742], ["N", 0.8333, 0.6667, 0.1742], ["N", 0.8333, 0.1667, 0.1742], ["Ga", 0.0, 0.5, 0.2146], ["Ga", 0.1667, 0.8333, 0.2146], ["Ga", 0.0, 0.0, 0.2146], ["Ga", 0.1667, 0.3333, 0.2146], ["Ga", 0.3333, 0.6667, 0.2146], ["Ga", 0.3333, 0.1667, 0.2146], ["Ga", 0.5, 0.5, 0.2146], ["Ga", 0.6667, 0.8333, 0.2146], ["Ga", 0.5, 0.0, 0.2146], ["Ga", 0.6667, 0.3333, 0.2146], ["Ga", 0.8333, 0.6667, 0.2146], ["Ga", 0.8333, 0.1667, 0.2146], ["N", 0.1667, 0.6667, 0.2278], ["N", 0.3333, 1.0, 0.2278], ["N", 0.1667, 0.1667, 0.2278], ["N", 0.3333, 0.5, 0.2278], ["N", 0.5, 0.8333, 0.2278], ["N", 0.5, 0.3333, 0.2278], ["N", 0.6667, 0.6667, 0.2278], ["N", 0.8333, 1.0, 0.2278], ["N", 0.6667, 0.1667, 0.2278], ["N", 0.8333, 0.5, 0.2278], ["N", 0.0, 0.8333, 0.2278], ["N", 1.0, 0.3333, 0.2278], ["H", 0.3333, 1.0, 0.2489], ["H", 0.1667, 0.1667, 0.2489], ["H", 0.3333, 0.5, 0.2489], ["H", 0.5, 0.8333, 0.2489], ["H", 0.6667, 0.6667, 0.2489], ["H", 0.6667, 0.1667, 0.2489], ["H", 0.8333, 0.5, 0.2489], ["H", 0.0, 0.8333, 0.2489], ["H", 1.0, 0.3333, 0.2489], ["O", 0.2791, 0.5488, 0.6596], ["O", 0.6736, 0.8673, 0.7813], ["O", 0.6091, 0.4365, 0.7038], ["O", 0.7478, 0.8111, 0.9179], ["Ge", 0.4165, 0.532, 0.824], ["O", 0.8347, 0.3829, 0.6124], ["O", 0.8038, 0.1116, 0.9072], ["O", 0.5474, 0.2029, 0.7966], ["O", 0.6896, 0.5662, 0.6597], ["O", 0.3362, 0.0623, 0.923], ["O", 0.5373, 0.8612, 0.9133], ["Si", 0.6671, 0.1625, 0.7881], ["Ge", 0.1747, 0.6543, 0.9509], ["O", 0.9773, 0.9249, 0.7665], ["Ge", 0.8775, 0.2478, 0.7444], ["O", 0.0291, 0.1165, 0.6624], ["Ge", 0.2435, 0.3927, 0.8759], ["Si", 0.3313, 0.5712, 0.6916], ["O", 0.5871, 0.05, 0.7627], ["Ge", 0.495, 0.1911, 0.9414], ["O", 0.1223, 0.9311, 0.6678], ["Ge", 0.8301, 0.823, 0.6295], ["O", 0.593, 0.614, 0.8144], ["O", 0.3879, 0.5308, 0.8595], ["Ge", 0.4768, 0.4477, 0.9231], ["O", 0.9914, 0.3371, 0.6575], ["O", 0.3111, 0.1211, 0.8283], ["O", 0.7488, 0.2322, 0.7201], ["O", 0.6994, 0.0977, 0.8152], ["O", 0.0747, 0.8331, 0.8103], ["O", 0.8572, 0.8489, 0.6648], ["O", 0.3995, 0.3296, 0.6634], ["O", 0.984, 0.0001, 0.6157], ["O", 0.974, 0.6837, 0.7625], ["O", 0.1753, 0.0453, 0.9716], ["O", 0.4558, 0.1026, 0.9732], ["O", 0.474, 0.9917, 0.7081], ["Ge", 0.0326, 0.4557, 0.9077], ["Si", 0.3114, 0.626, 0.7776], ["O", 0.1645, 0.6283, 0.9155], ["O", 0.98, 0.0771, 0.9369], ["Si", 0.4954, 0.8597, 0.7015], ["O", 0.3349, 0.3602, 0.8121], ["O", 0.0434, 0.3577, 0.7343], ["Ge", 0.001, 0.9393, 0.8027], ["O", 0.6896, 0.1996, 0.6602], ["O", 0.6127, 0.8675, 0.7227], ["O", 0.5115, 0.9848, 0.6188], ["Ge", 0.1905, 0.961, 0.9422], ["Si", 0.9031, 0.1694, 0.9345], ["O", 0.4058, 0.6998, 0.6154], ["O", 0.6347, 0.462, 0.9115], ["O", 0.4359, 0.3177, 0.949], ["O", 0.8809, 0.6649, 0.7115], ["O", 0.5023, 0.6096, 0.9338], ["Ge", 0.9008, 0.8937, 0.9367], ["Ge", 0.5672, 0.9778, 0.8371], ["Ge", 0.7882, 0.5472, 0.6863], ["Ge", 0.5281, 0.4867, 0.6766], ["Ge", 0.8199, 0.6493, 0.7462], ["Ge", 0.4267, 0.816, 0.6403], ["O", 0.2324, 0.4624, 0.7706], ["O", 0.6885, 0.8307, 0.6173], ["O", 0.4187, 0.4154, 0.7417], ["Ge", 0.4234, 0.3152, 0.628], ["O", 0.5635, 0.2741, 0.62], ["O", 0.2881, 0.1728, 0.6131], ["O", 0.599, 0.8396, 0.8401], ["Ge", 0.5406, 0.1288, 0.6402], ["O", 0.4076, 0.9328, 0.8213], ["O", 0.8177, 0.6228, 0.9557], ["O", 0.2752, 0.8039, 0.655], ["O", 0.215, 0.6969, 0.7747], ["Ge", 0.5756, 0.1239, 0.7314], ["Ge", 0.0024, 0.053, 0.742], ["Ge", 0.1352, 0.7958, 0.7793], ["O", 0.4958, 0.6123, 0.6887], ["O", 0.1882, 0.2386, 0.8572], ["Ge", 0.6236, 0.0378, 0.9027], ["O", 0.8647, 0.1487, 0.6188], ["Si", 0.5989, 0.7798, 0.932], ["O", 0.2481, 0.4244, 0.7061], ["O", 0.0135, 0.5285, 0.9639], ["O", 0.3799, 0.0704, 0.6551], ["O", 0.8611, 0.6988, 0.6155], ["Si", 0.0062, 0.9719, 0.6772], ["O", 0.6236, 0.8456, 0.9623], ["O", 0.5765, 0.0493, 0.8692], ["O", 0.0361, 0.871, 0.9234], ["O", 0.493, 0.2209, 0.7366], ["O", 0.4474, 0.692, 0.7575], ["O", 0.3167, 0.6515, 0.9643], ["O", 0.2764, 0.9721, 0.7744], ["O", 0.3161, 0.3705, 0.9061], ["Si", 0.5424, 0.3852, 0.7374], ["O", 0.678, 0.3367, 0.9586], ["Si", 0.6133, 0.7899, 0.7517], ["O", 0.1689, 0.1933, 0.7462], ["Ge", 0.381, 0.0577, 0.8039], ["O", 0.1949, 0.8208, 0.9621], ["O", 0.6029, 0.1668, 0.9188], ["Ge", 0.8427, 0.3454, 0.6472], ["O", 0.1267, 0.5394, 0.6122], ["O", 0.1824, 0.8903, 0.616], ["O", 0.3544, 0.6359, 0.8099], ["O", 0.851, 0.8632, 0.8225], ["O", 0.0906, 0.1178, 0.8092], ["Ge", 0.22, 0.3691, 0.7409], ["Ge", 0.6781, 0.7975, 0.8135], ["O", 0.8151, 0.2824, 0.7756], ["Si", 0.233, 0.9226, 0.6473], ["O", 0.486, 0.4823, 0.6161], ["Ge", 0.141, 0.4455, 0.6384], ["O", 0.3464, 0.7124, 0.7046], ["O", 0.8741, 0.457, 0.9094], ["O", 0.6911, 0.4754, 0.7538], ["O", 0.1007, 0.4223, 0.8775], ["O", 0.0293, 0.3291, 0.9297], ["O", 0.5408, 0.8701, 0.6685], ["O", 0.8776, 0.8613, 0.9723], ["O", 0.8819, 0.4823, 0.6709], ["O", 0.1396, 0.2974, 0.6198], ["Ge", 0.7702, 0.4789, 0.9346], ["O", 0.9962, 0.9777, 0.7099], ["Si", 0.2326, 0.2116, 0.8269], ["Si", 0.9982, 0.144, 0.631], ["O", 0.8624, 0.0804, 0.7468], ["O", 0.8206, 0.1611, 0.9623], ["O", 0.7114, 0.7225, 0.7443]]}, "definitions": "The barrier for holes is the channel's valence edge less the insulator's, and that for electrons is the insulator's conduction edge less the channel's. By our own rule, the glass's valence edge passes over one filled level for every 20 anions, which in oxides usually puts it 0.2 to 0.7 eV under the highest, and with nitrogen can put it further. Its conduction edge passes over up to as many empty levels that are spread over fewer than ten atoms.", "notes_on_the_results": {"known_limit": "Against 12 measured cases on GaN and SiC, ten of this method's conduction edges were within about 0.8 eV, as often high as low. MgO's was about 3 eV too low, and that of an oxide of Al and Ti 1.5 eV too high. So a change in the barrier for electrons between insulators was no better than predicting none. "}, "run_times": ["r²SCAN and HSE06 on the channel's crystal (4 atoms): 11 s on 16 vCPUs (Intel Xeon).", "melt, quench and vibrations of the glass with PET-MAD, 6 runs (111 atoms): 1,515 to 1,641 s each on 4 vCPUs (AMD EPYC).", "r²SCAN relaxation of the glass in the DFT code, 6 runs (111 atoms): 100 to 684 s each on 16 vCPUs (AMD EPYC).", "levels of the glass in the DFT code, once with HSE06 and twice with dielectric-dependent PBE0, 6 runs (111 atoms): 326 to 715 s each on 16 vCPUs (AMD EPYC, Intel Xeon).", "melt and quench of the insulator on the channel with PET-MAD, 10 runs (297 atoms): 781 to 1,289 s each on 16 vCPUs (AMD EPYC, Intel Xeon).", "r²SCAN relaxation of the stack in the DFT code, 10 runs (387 atoms): 376 to 726 s each on 16 vCPUs (AMD EPYC)."]}